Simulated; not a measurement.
{"formula": "Sr3AlGe3", "space_group": "C2/m", "property": "electric field gradients and quadrupole couplings", "method": {"name": "r²SCAN", "program": "dft", "known_error": "In our tests on 74 crystals, 83 quadrupole couplings of various elements lay typically 10% from the measured ones, and within 25% four times in five, though small ones can be far off."}, "notes": ["The gradients are for atoms at rest. Vzz is the tensor's principal value of largest size. A coupling is the size of eQVzz/h, for the isotope's tabulated quadrupole moment Q (Stone, IAEA, INDC(NDS)-0833, 2021). A site's number counts its element's sites in the structure's order."], "caution": "Some of these results are doubtful; see the notes after them.", "values": {"sites": {"Sr1": {"Vzz_1e21_V_per_m2": 3.5, "asymmetry": 0.24, "isotope": "87Sr", "quadrupole_coupling_size_MHz": 25.8, "highest_NQR_line_MHz": 4.28}, "Sr2": {"Vzz_1e21_V_per_m2": -2.42, "asymmetry": 0.97, "isotope": "87Sr", "quadrupole_coupling_size_MHz": 17.8, "highest_NQR_line_MHz": 2.73}, "Sr3": {"Vzz_1e21_V_per_m2": -4.16, "asymmetry": 0.24, "isotope": "87Sr", "quadrupole_coupling_size_MHz": 30.7, "highest_NQR_line_MHz": 5.09}, "Al": {"Vzz_1e21_V_per_m2": 0.52, "asymmetry": 0.85, "Vzz_axis": "at 89° to its shortest bond (to Ge)", "isotope": "27Al", "quadrupole_coupling_size_MHz": 1.85, "highest_NQR_line_MHz": 0.502}, "Ge1": {"Vzz_1e21_V_per_m2": 5.89, "asymmetry": 0.29, "isotope": "73Ge", "quadrupole_coupling_size_MHz": 27.9, "highest_NQR_line_MHz": 4.62}, "Ge2": {"Vzz_1e21_V_per_m2": -12.8, "asymmetry": 0.57, "isotope": "73Ge", "quadrupole_coupling_size_MHz": 60.5, "highest_NQR_line_MHz": 9.81}, "Ge3": {"Vzz_1e21_V_per_m2": -11.9, "asymmetry": 0.7, "isotope": "73Ge", "quadrupole_coupling_size_MHz": 56.2, "highest_NQR_line_MHz": 8.99}}}, "structure": {"cell": {"a": 11.837, "b": 4.652, "c": 14.623, "beta": 110.03}, "sites": [["Sr", "4i", 0.0188, 0, 0.3844], ["Sr", "4i", 0.1027, 0, 0.9223], ["Sr", "4i", 0.2325, 0, 0.2261], ["Al", "4i", 0.2787, 0, 0.603], ["Ge", "4i", 0.3327, 0, 0.4473], ["Ge", "4i", 0.3999, 0, 0.9239], ["Ge", "4i", 0.4686, 0, 0.77]], "relaxed_in": "r²SCAN", "starting_structure": "a calculated one from the Alexandria database"}, "ground_state": {"method": "r²SCAN", "program": "dft", "energy_above_hull_meV_per_atom": 26, "magnetic_order": "none"}, "notes_on_the_results": {"notes": ["By Löwdin's projections, Al's p orbital along the axis of Vzz holds 0.67 electrons, and the two across it 0.67 each on average. These counts move charge from anions to cations, so they compare only between sites with like neighbours, and to about 0.03 electron. In our tests an imbalance of under 0.2 electron followed the gradient poorly.", "At Sr1, Sr2, Sr3, Ge1, Ge2 and Ge3, a coarser mesh of k-points may change the gradient by up to a quarter, or by 0.04 × 10²¹ V/m² where it is small.", "Where the asymmetry is near 1, Vzz's sign and axis say little."]}, "run_times": {"this_property": ["r²SCAN single point with electric field gradients, 2 runs (14 atoms): 20 s (288 k-points) and 53 s (540 k-points) on 16 vCPUs (Intel Xeon).", "r²SCAN single point (14 atoms, 288 k-points): 25 s on 16 vCPUs (Intel Xeon).", "Together these used 26 vCPU-minutes."]}}